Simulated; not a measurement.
{"formula": "Cs2NaHgF6", "space_group": "Fm-3m", "property": "magnetic ordering temperature, exchange couplings and magnons", "method": {"name": "r²SCAN linear response, with a classical Monte Carlo", "program": "The DFT code and UppASD 6.0.2"}, "notes": ["These values belong to the calculated collinear order, which may well not be the real one, and another order would have others.", "The spins are turned slightly, with all the electrons free to relax, and the energy is mapped on E = −Σ J e·e over pairs of unit vectors, so a positive J favours parallel spins.", "The Curie–Weiss temperature is much rougher than an ordering temperature, and can have the wrong sign where couplings compete.", "A coupling's neighbours are the number of such pairs that an atom of its first site has, on average.", "The values leave out spin–orbit coupling.", "The remaining notes are on the crystal's structure and ground state.", "Without a U, r²SCAN can turn an insulating oxide or halide with moments into a metal.", "r²SCAN can give a metal moments that are too large, or that the real one lacks, and can choose the wrong order."], "caution": "Some of these results are doubtful; see the notes after them.", "values": {"curie_temperature_K": 87, "mean_field_temperature_K": 109, "curie_weiss_temperature_K": 109, "model_keeps_the_order": true, "magnon_bandwidth_meV": 75, "spin_wave_stiffness_meV_Å2": 386, "exchange_stiffness_pJ_per_m": 0.86, "mean_spins_with_what_they_induce_μB": {"Hg": 1.0}, "chief_couplings": [{"pair": "Hg–Hg", "distance_Å": 6.34, "neighbours": 12, "J_meV": 2.31}, {"pair": "Hg–Hg", "distance_Å": 8.97, "neighbours": 6, "J_meV": 0.08}, {"pair": "Hg–Hg", "distance_Å": 10.99, "neighbours": 24, "J_meV": -0.01}]}, "structure": {"cell": {"a": 8.973}, "sites": [["Cs", "8c", 0.25, 0.25, 0.25], ["Na", "4a", 0, 0, 0], ["Hg", "4b", 0.5, 0.5, 0.5], ["F", "24e", 0.2561, 0, 0]], "relaxed_in": "r²SCAN", "starting_structure": "a calculated one from the Alexandria database"}, "ground_state": {"method": "r²SCAN", "program": "dft", "energy_above_hull_meV_per_atom": 0, "magnetic_order": "ferromagnetic"}, "notes_on_the_results": {"notes": ["No d or f shell in it has a moment of over 0.25 μB, so the model takes the atoms with the largest moments for its spins. Such moments needn't act as rigid spins, so its temperatures may be far off.", "An oxide or a halide without a gap is often a false metal, whose couplings can be far from the real crystal's.", "In this calculation it is a metal. The moment on F (0.12 μB) counts as induced, and not as a spin. Induced moments are by Hirshfeld's partitioning.", "All of one atom's couplings add up to: Hg +28.1 meV. The model fades them out between 12 and 24 Å, and each sum is of the faded ones, though the chief couplings are given whole.", "In the model this order is stable against every small turn, so no spiral, canting or other order lies lower.", "Moments this small change their size as they turn, which the model leaves out, so the temperatures may be wrong by a factor of two or more.", "The magnons are from linear spin-wave theory without anisotropy. The higher magnons would be broadened by the electrons' spin flips. The model holds these small moments at a fixed size, so its magnons may be far off.", "The response is on a k-mesh of 512 points, with a smearing of 0.1 eV.", "A metal's distant couplings converge slowly. In our test on 142 metals of up to 16 atoms, by the force theorem, a k-mesh 1.5 times as fine, with the couplings faded out by 36 Å, changed the mean-field temperature by a median 1%. It changed those stiffnesses and magnon speeds that we would give as values by a median 3%, and one in ten by over 14%, and it reversed the order's stability against small turns in 9 of the metals.", "The remaining notes are on the crystal's structure and ground state.", "The Hg ions lie on a symmetry axis and, by a rough count from the net moment, may have their d level partly filled. Uniform strains that split it led to no clearly lower state, but no run started from a Jahn–Teller distortion that alternates from ion to ion. So r²SCAN could have missed a gap that needs such a distortion, or an order of the orbitals or charges."]}, "run_times": {"this_property": ["r²SCAN single point with exchange couplings (10 atoms, 8×8×8 k-mesh, spin-polarised): 4.9 min on 4 vCPUs (Intel Xeon).", "UppASD, classical Heisenberg Monte Carlo temperature scan with the model's ground state and spin waves (1 spin and 160 couplings per cell, supercells of some thousands of spins): 94 s on 2 vCPUs (Intel Xeon).", "Together these used 23 vCPU-minutes."]}}